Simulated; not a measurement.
{"material": "amorphous SiO₂/largely crystalline HfO₂ with an oxide layer of 75% Ge and 25% In", "family": "dipole layers between amorphous silica and largely crystalline hafnia", "design": {"dopant": "In", "codopant": "Ge", "share": 75}, "added_cations_1e14_per_cm2": {"Ge": 5.44, "In": 1.81}, "method": "Learned potentials made this structure. NEP89 quenched the two films, and PET-MAD relaxed them, and then, with every mass set to 25 u, melted the middle of the stack at 5000 K, held it at 3200 K for 4.5 ps, cooled it to 1400 K in 9 ps and then to 100 K, and relaxed it. r²SCAN at 500 eV (PAW, Γ point, dipole correction) then relaxed it for up to 12 steps, towards 0.12 eV/Å. Atoms tagged 0 stayed where the potentials put them, and those tagged 2 moved as one body. The undoped stacks' and crystalline oxides' values were calculated beforehand in the DFT code, with the same PAW files. A threshold shift is the vacuum step of a blank, which is the same stack with a layer of HfO₂, less this stack's.", "check_against_measurements": "This method missed its check: for six elements, differences between mean shifts were 0.32 V off, where 0.25 was allowed and predicting no change gives 0.44. That supports a large change's direction, and not its size. The other quantities are unchecked. No measured shift was compared for Ge. No measured shift was compared for In.", "limits": "There is no silicon channel, gate metal or fixed charge, and the layer was put at the interface by hand. The potentials have no explicit long-range electrostatics. PET-MAD's energies favour large dipoles more than r²SCAN's do, so it probably exaggerates differences between layers. The slab's free faces can set its gap. The melt's height is fixed by an assumed volume for each oxide, which the added thickness mostly repeats.", "note": "This is one small glass. Its step scatters from glass to glass by 0.6 to 1.2 V, depending on the layer, so only the mean of many is a prediction. A state's shares are as the DFT code divides it among the atoms, and another division would give other shares.", "zero_of_the_shifts": "The blank only adds HfO₂ to HfO₂, which should shift nothing, yet its vacuum step lies 0.26 ± 0.05 V from that of the stack with no layer, for an unknown cause. So the zero of these shifts is unsure by about that much, and those from the blank were mostly more negative than the measured ones. This layer's mean shift is negative from the blank and positive from the stack with no layer, so the calculation doesn't show which way it moves a threshold.", "threshold_shift_of_all_cells_V": {"mean": -0.107, "standard_error": 0.071, "cells": 124, "mean_from_the_stack_with_no_layer": 0.168}, "r2SCAN": {"vacuum_step_hafnia_less_silica_eV": -2.66, "slab_gap_eV": 3.193, "highest_filled_state_shares": {"O": 0.96, "Si": 0.03, "Hf": 0.0, "Ge": 0.0, "In": 0.0}, "lowest_empty_state_shares": {"O": 0.53, "Si": 0.02, "Hf": 0.08, "Ge": 0.07, "In": 0.3}, "threshold_shift_V": 1.068, "largest_force_left_eV_per_angstrom": 0.082, "dopants": {"Ge": {"effective_coordination_number": 4.1, "oxygen_bond_angstrom": 1.767, "share_of_its_oxygens_on_Si": 0.21, "share_of_its_oxygens_on_Hf": 0.75}, "In": {"effective_coordination_number": 4.28, "oxygen_bond_angstrom": 2.114, "share_of_its_oxygens_on_Si": 0.44, "share_of_its_oxygens_on_Hf": 0.67}}, "Si_O_Si_bridges": 39, "oxygens_on_one_Si": 18, "O_O_bonds": 0}, "structure_from_the_learned_potentials": {"cell_angstrom": [10.5, 10.5, 29.0], "elements": "O O O Si O Si O Si O O O Si Si O Si O Si O O Si O O O Si Si O O O Si Si O Si O Si O Si O Si O Si O O Si O Si O O O O Si O O O O O O O O O O Si O Si O Si O O O O O Si O O O O O Hf O Hf Hf Hf Hf O O O O Hf O O Hf O O Hf O O Hf O O Hf O O O Hf O O O O Hf O Hf Hf O O O Hf O Hf O Hf O Hf O O Hf O O O O O O O O O O Hf Hf O Hf O Hf O O Hf O O Ge O O O Ge O In Ge O O O O O O O Ge In Ge O O Ge O", "tags": "00010110010111000001011011011100011010101001101101001010110000110101000111112111221121212222221222112111212122122211121211122221211211212212211211111111111111111111111", "positions_angstrom": [[5.747, 2.725, 7.608], [1.735, 3.892, 5.64], [0.318, 4.396, 7.786], [6.2, 3.12, 9.098], [6.294, 5.914, 7.469], [3.541, 3.692, 10.494], [2.419, 4.349, 9.527], [0.259, 4.372, 6.159], [9.318, 0.576, 5.378], [9.708, 6.078, 12.876], [5.131, 6.697, 5.373], [9.734, 9.649, 10.658], [0.952, 4.938, 9.252], [10.14, 0.969, 14.01], [8.843, 1.992, 6.038], [10.344, 5.91, 5.756], [7.461, 5.685, 8.571], [9.013, 8.357, 6.018], [1.593, 8.544, 7.742], [7.004, 8.15, 10.412], [6.5, 4.325, 5.418], [5.722, 8.878, 9.693], [9.82, 9.51, 12.314], [5.953, 2.95, 6.02], [1.576, 8.055, 9.27], [6.855, 8.218, 12.015], [3.918, 0.04, 8.605], [9.975, 3.403, 12.939], [0.089, 4.774, 12.336], [4.285, 8.944, 8.96], [9.634, 3.344, 5.548], [9.035, 6.769, 6.22], [1.346, 0.962, 8.411], [9.76, 2.497, 14.292], [6.581, 2.951, 12.255], [6.416, 5.857, 5.839], [0.5, 8.806, 10.152], [2.049, 9.017, 6.26], [6.499, 1.802, 9.977], [10.226, 0.905, 8.441], [7.154, 6.604, 9.872], [4.352, 7.884, 7.712], [3.193, 3.701, 6.368], [1.126, 6.52, 9.169], [8.542, 6.181, 14.088], [0.735, 9.336, 5.402], [3.067, 8.338, 9.866], [3.728, 4.269, 11.979], [9.304, 1.963, 7.607], [6.384, 1.477, 11.573], [8.743, 6.346, 7.793], [9.842, 10.011, 7.715], [0.234, 2.96, 15.524], [4.4, 3.028, 5.455], [8.383, 8.951, 10.079], [3.531, 5.275, 6.849], [4.964, 3.921, 9.751], [3.052, 2.128, 10.565], [7.236, 1.981, 5.703], [2.794, 10.474, 6.367], [9.833, 9.723, 6.114], [7.792, 6.409, 5.265], [6.007, 5.88, 17.626], [7.52, 0.491, 12.06], [3.943, 6.858, 6.475], [9.822, 0.666, 10.01], [7.516, 4.09, 8.888], [0.153, 4.674, 10.708], [2.828, 7.73, 5.662], [3.059, 2.506, 7.49], [2.815, 0.906, 7.72], [4.953, 0.809, 12.029], [6.98, 5.73, 16.353], [5.532, 2.484, 19.914], [5.52, 8.535, 19.977], [3.122, 3.467, 15.893], [0.456, 5.687, 23.305], [10.102, 5.446, 19.186], [3.09, 5.269, 17.301], [1.603, 2.314, 16.77], [2.207, 8.351, 22.2], [7.455, 5.688, 23.305], [2.382, 3.15, 20.148], [1.733, 0.475, 15.95], [7.456, 6.94, 21.721], [2.938, 9.296, 14.425], [9.205, 8.351, 22.203], [5.418, 3.406, 14.742], [7.454, 4.216, 21.917], [5.702, 3.1, 22.207], [0.454, 9.466, 21.917], [9.204, 4.54, 23.732], [7.457, 0.435, 23.311], [7.453, 1.689, 21.729], [4.669, 6.806, 17.768], [0.455, 0.434, 23.311], [5.71, 9.788, 23.732], [2.205, 4.538, 23.735], [0.41, 7.291, 19.338], [7.923, 0.182, 19.349], [7.458, 9.468, 21.914], [2.842, 0.443, 19.801], [3.736, 8.175, 18.999], [8.187, 3.643, 17.989], [5.7, 1.732, 23.683], [0.662, 9.322, 18.216], [2.204, 6.98, 23.673], [0.967, 0.068, 19.788], [5.705, 6.983, 23.675], [3.954, 5.687, 23.303], [8.683, 5.446, 17.413], [3.952, 4.214, 21.915], [9.203, 9.786, 23.735], [9.207, 1.73, 23.683], [7.906, 9.401, 13.203], [3.534, 9.287, 17.456], [5.086, 2.508, 16.535], [2.203, 1.728, 23.686], [7.404, 8.737, 19.314], [5.703, 4.542, 23.729], [0.468, 3.625, 19.508], [2.298, 6.597, 18.676], [6.752, 1.441, 17.265], [2.203, 3.097, 22.21], [0.455, 6.939, 21.72], [3.956, 6.94, 21.72], [2.208, 9.785, 23.73], [9.167, 10.342, 16.652], [9.208, 6.981, 23.677], [7.186, 6.395, 18.678], [3.606, 2.162, 17.979], [0.455, 1.687, 21.728], [9.829, 7.376, 17.479], [0.653, 1.71, 18.584], [9.203, 3.099, 22.209], [1.229, 10.286, 13.733], [3.952, 1.688, 21.728], [5.708, 8.351, 22.201], [9.3, 8.331, 20.071], [3.957, 0.435, 23.31], [3.96, 9.467, 21.916], [9.227, 2.851, 20.152], [7.52, 2.097, 19.262], [0.455, 4.214, 21.918], [4.534, 0.805, 15.774], [3.23, 1.052, 11.922], [1.443, 5.084, 13.265], [2.56, 6.175, 15.729], [9.465, 5.626, 15.397], [3.773, 1.978, 19.758], [5.103, 4.457, 17.619], [0.834, 6.502, 14.758], [10.224, 8.97, 16.726], [2.523, 1.722, 13.445], [1.973, 8.583, 20.125], [8.272, 7.72, 14.335], [0.436, 8.586, 15.148], [1.418, 4.145, 17.789], [8.189, 2.716, 14.71], [2.096, 10.236, 11.949], [6.913, 3.555, 13.829], [3.12, 3.734, 13.8], [3.318, 10.08, 15.905], [7.334, 5.226, 13.642], [7.064, 10.285, 14.814], [7.38, 10.403, 16.485], [6.906, 9.012, 17.436]]}, "structure_after_r2SCAN": {"cell_angstrom": [10.5, 10.5, 29.0], "elements": "O O O Si O Si O Si O O O Si Si O Si O Si O O Si O O O Si Si O O O Si Si O Si O Si O Si O Si O Si O O Si O Si O O O O Si O O O O O O O O O O Si O Si O Si O O O O O Si O O O O O Hf O Hf Hf Hf Hf O O O O Hf O O Hf O O Hf O O Hf O O Hf O O O Hf O O O O Hf O Hf Hf O O O Hf O Hf O Hf O Hf O O Hf O O O O O O O O O O Hf Hf O Hf O Hf O O Hf O O Ge O O O Ge O In Ge O O O O O O O Ge In Ge O O Ge O", "tags": "00010110010111000001011011011100011010101001101101001010110000110101000111112111221121212222221222112111212122122211121211122221211211212212211211111111111111111111111", "positions_angstrom": [[5.747, 2.725, 7.608], [1.735, 3.892, 5.64], [0.318, 4.396, 7.786], [6.168, 3.166, 9.077], [6.294, 5.914, 7.469], [3.539, 3.815, 10.417], [2.378, 4.411, 9.479], [0.259, 4.372, 6.159], [9.318, 0.576, 5.378], [9.449, 6.162, 12.678], [5.131, 6.697, 5.373], [9.697, 9.64, 10.593], [0.911, 4.974, 9.201], [9.827, 1.05, 13.796], [8.843, 1.992, 6.038], [10.344, 5.91, 5.756], [7.461, 5.685, 8.571], [9.013, 8.357, 6.018], [1.593, 8.544, 7.742], [6.962, 8.146, 10.367], [6.5, 4.325, 5.418], [5.71, 8.895, 9.653], [9.76, 9.52, 12.255], [5.953, 2.95, 6.02], [1.57, 8.066, 9.263], [6.772, 8.248, 11.964], [3.918, 0.04, 8.605], [9.631, 3.483, 12.717], [-0.176, 4.828, 12.16], [4.267, 8.948, 8.944], [9.634, 3.344, 5.548], [9.035, 6.769, 6.22], [1.346, 0.962, 8.411], [9.432, 2.576, 14.063], [6.305, 2.962, 12.12], [6.416, 5.857, 5.839], [0.466, 8.791, 10.137], [2.049, 9.017, 6.26], [6.352, 1.796, 9.899], [10.226, 0.905, 8.441], [7.136, 6.596, 9.873], [4.352, 7.884, 7.712], [3.193, 3.701, 6.368], [1.096, 6.549, 9.165], [8.272, 6.264, 13.89], [0.735, 9.336, 5.402], [3.055, 8.347, 9.869], [3.654, 4.461, 11.881], [9.304, 1.963, 7.607], [6.214, 1.461, 11.477], [8.743, 6.346, 7.793], [9.842, 10.011, 7.715], [-0.083, 3.073, 15.257], [4.4, 3.028, 5.455], [8.346, 8.94, 10.048], [3.531, 5.275, 6.849], [4.964, 4.048, 9.688], [3.109, 2.238, 10.492], [7.236, 1.981, 5.703], [2.794, 10.474, 6.367], [9.833, 9.723, 6.114], [7.792, 6.409, 5.265], [5.654, 6.009, 17.372], [7.425, 0.542, 11.921], [3.943, 6.858, 6.475], [9.796, 0.665, 9.998], [7.516, 4.09, 8.888], [-0.004, 4.693, 10.563], [2.828, 7.73, 5.662], [3.059, 2.506, 7.49], [2.815, 0.906, 7.72], [4.819, 0.73, 11.955], [6.622, 5.863, 16.095], [5.155, 2.661, 19.6], [5.172, 8.73, 19.7], [2.805, 3.6, 15.667], [0.084, 5.947, 22.99], [9.739, 5.623, 18.908], [2.733, 5.395, 17.06], [1.264, 2.441, 16.496], [1.835, 8.611, 21.886], [7.083, 5.948, 22.99], [2.019, 3.393, 19.833], [1.438, 0.603, 15.703], [7.084, 7.2, 21.407], [2.642, 9.385, 14.208], [8.833, 8.611, 21.888], [5.125, 3.547, 14.554], [7.081, 4.476, 21.602], [5.33, 3.36, 21.892], [0.082, 9.726, 21.603], [8.832, 4.8, 23.418], [7.084, 0.695, 22.996], [7.081, 1.949, 21.415], [4.313, 6.926, 17.533], [0.083, 0.694, 22.997], [5.338, 10.048, 23.418], [1.833, 4.798, 23.42], [0.058, 7.462, 19.046], [7.562, 0.345, 19.078], [7.086, 9.729, 21.599], [2.404, 0.666, 19.568], [3.386, 8.28, 18.762], [7.873, 3.787, 17.711], [5.328, 1.992, 23.369], [0.32, 9.462, 17.895], [1.831, 7.24, 23.358], [0.555, 0.222, 19.459], [5.333, 7.243, 23.36], [3.582, 5.947, 22.988], [8.344, 5.589, 17.138], [3.58, 4.474, 21.6], [8.831, 10.046, 23.421], [8.834, 1.99, 23.369], [7.78, 9.496, 13.097], [3.18, 9.413, 17.245], [4.742, 2.637, 16.314], [1.83, 1.988, 23.371], [7.053, 8.877, 19.025], [5.33, 4.802, 23.414], [0.085, 3.787, 19.185], [1.932, 6.726, 18.442], [6.429, 1.599, 17.012], [1.831, 3.357, 21.895], [0.083, 7.199, 21.405], [3.583, 7.2, 21.405], [1.835, 10.045, 23.416], [8.808, 10.481, 16.388], [8.835, 7.241, 23.362], [6.822, 6.551, 18.417], [3.212, 2.304, 17.71], [0.083, 1.947, 21.413], [9.427, 7.537, 17.219], [0.258, 1.869, 18.286], [8.831, 3.36, 21.894], [0.952, 10.384, 13.481], [3.58, 1.948, 21.413], [5.336, 8.611, 21.886], [8.977, 8.582, 19.773], [3.585, 0.695, 22.996], [3.588, 9.727, 21.602], [8.849, 3.043, 19.868], [7.162, 2.251, 18.995], [0.083, 4.474, 21.603], [4.235, 0.903, 15.585], [3.121, 1.114, 11.812], [1.159, 5.132, 13.093], [2.224, 6.321, 15.512], [9.188, 5.675, 15.181], [3.378, 2.171, 19.479], [4.762, 4.583, 17.383], [0.534, 6.647, 14.479], [9.849, 9.098, 16.435], [2.337, 1.836, 13.267], [1.609, 8.773, 19.822], [8.085, 7.798, 14.24], [0.14, 8.716, 14.91], [1.033, 4.299, 17.481], [7.876, 2.799, 14.52], [1.907, 10.38, 11.741], [6.618, 3.664, 13.646], [2.87, 3.86, 13.593], [3.005, 10.187, 15.679], [7.065, 5.326, 13.413], [6.738, 10.377, 14.57], [7.021, 10.562, 16.236], [6.526, 9.172, 17.177]]}, "run_times": ["melt and quench of 2 cells with the learned potential PET-MAD, 64 runs (167 atoms): 2,345 to 8,513 s each on 4 vCPUs (AMD EPYC, Intel Xeon).", "r²SCAN relaxation, 126 runs (167 atoms): 116 to 744 s each on 16 vCPUs (AMD EPYC, Intel Xeon).", "HSE06 single point, 4 runs (167 atoms): 436 to 985 s each on 16 vCPUs (AMD EPYC, Intel Xeon).", "r²SCAN relaxation (167 atoms): 988 s on 16 vCPUs (Intel Xeon)."]}